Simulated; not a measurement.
{"formula": "BaSb2O6", "space_group": "P-31m", "property": "large polarons", "method": {"name": "r²SCAN, by Fröhlich's model and Feynman's solution of it, from the band masses, the Born charges and the vibrations at Γ", "program": "dft", "known_error": "In our tests on six simple semiconductors and halides, the electrons' coupling lay within 20% of the value that follows from measurements in five (listed by Devreese, arXiv:cond-mat/0004497) and was half of it in CuCl (whose measured phonon we took from memory), and holes, edges of d or f bands and compounds of Pb, Bi or Po weren't tested."}, "notes": ["Spin–orbit coupling is left out. Where the edge is made of the p, d or f levels of Sb, it can change a mass severalfold, and the other values change with the mass.", "Masses are in electron masses, at the polar phonons' energy from each band edge, and α is the Fröhlich coupling. The model leaves out short-range forces, which can trap a carrier whatever its α.", "Here k is in the reciprocal vectors of the cell that is given.", "The remaining notes are on the crystal's structure and ground state.", "The gap in r²SCAN is typically 20 to 30% too narrow, by our tests."], "caution": "The crystal's structure or ground state is in some doubt; see the notes after the results.", "structure": {"cell": {"a": 5.323, "c": 5.807}, "sites": [["Ba", "1a", 0, 0, 0], ["Sb", "2d", "1/3", "2/3", 0.5], ["O", "6k", 0.3851, 0, 0.6928]], "relaxed_in": "r²SCAN", "starting_structure": "a measured one from the Crystallography Open Database"}, "values": {"electron_frohlich_coupling": 2.39, "electron_polaron_binding_meV": 121, "electron_polaron_mass_m_e": 0.7, "hole_frohlich_coupling": null, "hole_polaron_binding_meV": null, "hole_polaron_mass_m_e": null, "mean_longitudinal_polar_phonon_meV": 49}, "ground_state": {"method": "r²SCAN", "program": "dft", "energy_above_hull_meV_per_atom": 0, "magnetic_order": "none"}, "notes_on_the_results": {"notes": ["ε∞ is 3.24 and ε₀ is 9.31, and 1/ε∞ − 1/ε₀, as a mean over directions, is 0.202. The longitudinal polar modes that screen most lie between 15 and 84 meV. One mean stands for them only roughly.", "Electrons, at Γ: the conductivity mass is 0.44, and α uses ⟨√m⟩² = 0.44. Summed over the polar modes, α is 2.39, and with a mean phonon of 49 meV the length √(ħ/2mω) is 13.3 Å. The polaron is bound by 121 meV, and its mass is 0.70.", "Holes, at a point near k = (0.31, −0.15, 0.17): the conductivity mass is 2.6, and α uses ⟨√m⟩² = 3.3. Summed over the polar modes, α is 6.51, and with a mean phonon of 49 meV the length √(ħ/2mω) is 4.8 Å. The polaron is bound by 365 meV, and its mass is 110. With the band's anisotropy, the coupling is taken to add to the polaron's mass as α = 8.34 would in a round band. By direction and band, the masses run from about 1.2 to 7.9 or more, so one mass stands for them only roughly. The polaron's binding and mass are unsure, since so strongly coupled a carrier may well trap itself and hop, which a large polaron's model doesn't describe. None of these numbers for the holes counts as a value, since in r²SCAN another valley, or a flat stretch of the band, lies within 0.05 eV of their edge, and the model leaves that out.", "The remaining notes are on the crystal's structure and ground state.", "Learned potentials relaxed some other structures of this formula and put them higher, and DFT didn't calculate them, so one may still be lower."]}, "run_times": {"this_property": ["r²SCAN DFPT Γ-point phonons, permittivity and Born charges with their ground state (9 atoms, 81 k-points, 160-point k-mesh for the field's response in a reduced basis): 1.9 min on 16 vCPUs (AMD EPYC).", "r²SCAN single point with band energies, 3 runs (9 atoms, 81 k-points): from 2 s (bands at 1 k-point) to 5 s (bands at 56 k-points) on 4 vCPUs (AMD EPYC), summing to 10 s.", "r²SCAN single point with band energies (9 atoms, 81 k-points, bands at 197 k-points): 10 s on 16 vCPUs (AMD EPYC).", "Together these used 34 vCPU-minutes."]}}